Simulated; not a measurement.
{"material": "monolayer MoSe₂ on Rh(100)", "family": "contacts to monolayer semiconductors", "design": {"channel": "MoSe2", "contact": "Rh", "face": "(100)"}, "system": "monolayer MoSe₂ on Rh(100)", "channel": "MoSe₂", "contact": "Rh", "contact_structure": "fcc", "contact_face": "(100)", "method": "One unstrained sheet on a slab of the contact, relaxed in r²SCAN+rVV10 by our DFT code, with 0.1 eV of Gaussian smearing, from a structure that the learned potential PET-MAD had chosen and relaxed. The free sheet's HSE06 band edges, with spin–orbit shifts from r²SCAN in VASP, are placed by the electrostatic potential at the sheet's innermost atoms. The values are the cells' weighted mean.", "check_against_measurements": {"summary": "Against published spectra of 18 monolayers on clean conductors (such as those of Bruix et al.), hole barriers were 0.20 eV off (root mean square, and 0.64 at worst), and the change from one channel to another 0.13 eV off, while three monolayer transistors' electron barriers (Xing et al. and Liu et al.) were 0.16 to 0.63 eV under the calculated ones. The change from one contact to another is much less sure: in those spectra it was 0.23 eV off, no better than predicting no change (0.20), and in devices, mostly of thicker flakes that were calculated as one sheet, it was 0.34 eV off against 0.42, a gain that rests on one laboratory's series, with only 5 of 14 large calculated changes measured at half their size or more. One more measured contact gave no result, as its relaxation didn't settle. A later comparison, with one spectrum each of MoSSe, WSSe, PtTe₂, phosphorene, arsenene and PbI₂ (such as that of Sakano et al.), was worse: their hole barriers were 0.38 eV off (0.73 for phosphorene), and a change of channel 0.41 eV, against 0.73 for predicting none. Beyond those, only the dichalcogenides of Mo and W, PtSe₂, InSe and GaSe were compared. The other properties, the metallic compounds and most of the other contacts weren't.", "properties": {"electron barrier": {"bar": "missed, with an error of 0.23 eV in a change of contact in spectra, against 0.20 for predicting no change, though it met the bar in devices and, over all the spectra, for a change of channel", "least_change_taken_as_resolved": "0.45 eV"}, "hole barrier": {"bar": "missed, with an error of 0.23 eV in a change of contact in spectra, against 0.20 for predicting no change, though it met the bar in devices and, over all the spectra, for a change of channel", "least_change_taken_as_resolved": "0.45 eV"}}, "failed": {"a barrier's change between two contacts, against spectra": "an error in a change of 0.23 eV, against a bar of 0.40 and 0.20 for predicting no change, though it beat that against devices"}}, "limits": "This is an ideal, clean and static contact to an undoped sheet, unlike a metal that is evaporated straight onto one. The free sheet's edges are moved rigidly, which leaves out the contact's screening of the gap and the mixing of their states. Barriers read from transistors can be far lower. Only pure Fe, Co and Ni have spin, and no charge density wave is looked for, though a contact's free top layer can relax into one. The sheet can shift one thin slab's work function by up to about 0.3 eV.", "caution": "Some of these results are doubtful; see the notes after them.", "definitions": "The electron barrier is the sheet's conduction edge less the Fermi level, and the hole barrier the Fermi level less its valence edge. The spacing is between the two facing planes of atoms. The work of separation parts the two without letting either relax.", "free_sheet": {"structure": "2H", "lattice_A": [3.304, 3.304], "ionisation_energy_eV": 5.622, "electron_affinity_eV": 3.817}, "values": {"electron_barrier_eV": 0.896, "hole_barrier_eV": 0.909, "work_function_of_slab_underside_eV": 5.195, "vacuum_level_change_on_adding_sheet_eV": -0.553, "rigid_work_of_separation_J_per_m2": 1.495, "spacing_between_outer_planes_A": 2.302}, "cells": [{"contact_thickness": "5 planes", "contact_strains": [0.0072, -0.0031], "area_A2": 151.23, "weight": 0.5, "values": {"electron_barrier_eV": 0.905, "hole_barrier_eV": 0.9, "work_function_of_slab_underside_eV": 5.2, "vacuum_level_change_on_adding_sheet_eV": -0.551, "rigid_work_of_separation_J_per_m2": 1.49, "spacing_between_outer_planes_A": 2.303}, "largest_force_eV_per_A": 0.01, "structure_from_learned_potential": {"cell_A": [[-9.911, 5.722, 0.0], [-11.563, -8.583, 0.0], [0.0, 0.0, 27.168]], "symbols": ["Mo", "Se", "Se", "Mo", "Se", "Se", "Mo", "Se", "Se", "Mo", "Se", "Se", "Mo", "Se", "Se", "Mo", "Se", "Se", "Mo", "Se", "Se", "Mo", "Se", "Se", "Mo", "Se", "Se", "Mo", "Se", "Se", "Mo", "Se", "Se", "Mo", "Se", "Se", "Mo", "Se", "Se", "Mo", "Se", "Se", "Mo", "Se", "Se", "Mo", "Se", "Se", "Rh", "Rh", "Rh", "Rh", "Rh", "Rh", "Rh", "Rh", "Rh", "Rh", "Rh", "Rh", "Rh", "Rh", "Rh", "Rh", "Rh", "Rh", "Rh", "Rh", "Rh", "Rh", "Rh", "Rh", "Rh", "Rh", "Rh", "Rh", "Rh", "Rh", "Rh", "Rh", "Rh", "Rh", "Rh", "Rh", "Rh", "Rh", "Rh", "Rh", "Rh", "Rh", "Rh", "Rh", "Rh", "Rh", "Rh", "Rh", "Rh", "Rh", "Rh", "Rh", "Rh", "Rh", "Rh", "Rh", "Rh", "Rh", "Rh", "Rh", "Rh", "Rh", "Rh", "Rh", "Rh", "Rh", "Rh", "Rh", "Rh", "Rh", "Rh", "Rh", "Rh", "Rh", "Rh", "Rh", "Rh", "Rh", "Rh", "Rh", "Rh", "Rh", "Rh", "Rh", "Rh", "Rh", "Rh", "Rh", "Rh", "Rh", "Rh", "Rh", "Rh", "Rh", "Rh", "Rh", "Rh", "Rh", "Rh", "Rh", "Rh", "Rh", "Rh", "Rh", "Rh"], "positions_A": [[-26.532, 1.938, 18.503], [-26.522, 3.862, 20.14], [-26.523, 3.852, 16.851], [-21.583, -0.948, 18.428], [-21.6, 0.959, 20.076], [-21.61, 0.949, 16.741], [-23.255, 1.932, 18.435], [-23.231, 3.829, 20.108], [-23.235, 3.88, 16.756], [-24.868, 4.81, 18.466], [-24.874, 6.728, 20.097], [-24.87, 6.734, 16.788], [-18.278, -0.926, 18.474], [-18.282, 0.986, 20.112], [-18.293, 0.919, 16.744], [-19.936, 1.898, 18.44], [-19.954, 3.805, 20.102], [-19.953, 3.804, 16.798], [-21.597, 4.79, 18.448], [-21.598, 6.69, 20.115], [-21.537, 6.733, 16.748], [-16.638, 1.938, 18.443], [-16.62, 3.831, 20.108], [-16.668, 3.819, 16.762], [-18.29, 4.764, 18.472], [-18.293, 6.669, 20.147], [-18.284, 6.678, 16.858], [-19.935, 7.642, 18.481], [-19.953, 9.56, 20.127], [-19.874, 9.547, 16.79], [-13.302, 1.945, 18.438], [-13.322, 3.853, 20.075], [-13.316, 3.869, 16.733], [-14.99, 4.802, 18.433], [-14.959, 6.684, 20.12], [-15.026, 6.716, 16.792], [-16.632, 7.642, 18.506], [-16.622, 9.557, 20.168], [-16.62, 9.556, 16.881], [-11.663, 4.793, 18.428], [-11.679, 6.698, 20.07], [-11.684, 6.699, 16.712], [-13.341, 7.658, 18.435], [-13.307, 9.547, 20.119], [-13.363, 9.592, 16.789], [-8.363, 4.786, 18.499], [-8.382, 6.713, 20.125], [-8.338, 6.646, 16.783], [-7.086, -4.636, 14.482], [-9.676, -5.306, 14.474], [-12.268, -5.994, 14.489], [-0.003, 0.0, 14.459], [-2.596, -0.688, 14.493], [-5.196, -1.37, 14.476], [-7.788, -2.042, 14.475], [-10.38, -2.718, 14.478], [-12.976, -3.401, 14.476], [-15.574, -4.086, 14.477], [-3.305, 1.907, 14.467], [-5.9, 1.222, 14.478], [-8.495, 0.547, 14.484], [-11.092, -0.133, 14.48], [-13.691, -0.821, 14.475], [-16.286, -1.503, 14.483], [-18.887, -2.176, 14.482], [-6.607, 3.812, 14.49], [-9.213, 3.138, 14.483], [-11.808, 2.445, 14.474], [-14.402, 1.762, 14.478], [-15.338, 0.136, 12.629], [-17.934, -0.545, 12.629], [-10.619, -6.948, 12.629], [-8.259, 4.768, 12.629], [-10.855, 4.087, 12.629], [-3.54, -2.316, 12.629], [-6.135, -2.997, 12.629], [-8.731, -3.678, 12.629], [-11.327, -4.36, 12.629], [-13.923, -5.041, 12.629], [-1.652, 0.954, 12.629], [-4.248, 0.272, 12.629], [-6.843, -0.409, 12.629], [-9.439, -1.09, 12.629], [-12.035, -1.771, 12.629], [-14.63, -2.452, 12.629], [-17.226, -3.134, 12.629], [-4.956, 2.861, 12.629], [-7.551, 2.18, 12.629], [-10.147, 1.499, 12.629], [-12.743, 0.817, 12.629], [-13.687, -0.817, 10.725], [-16.282, -1.499, 10.725], [-18.878, -2.18, 10.725], [-18.17, -4.768, 10.725], [-9.203, 3.134, 10.725], [-11.799, 2.452, 10.725], [-14.394, 1.771, 10.725], [-7.079, -4.632, 10.725], [-9.675, -5.313, 10.725], [-12.271, -5.995, 10.725], [-9.911, 5.722, 10.725], [-2.596, -0.681, 10.725], [-5.192, -1.362, 10.725], [-7.787, -2.044, 10.725], [-10.383, -2.725, 10.725], [-12.979, -3.406, 10.725], [-15.574, -4.087, 10.725], [-14.866, -6.676, 10.725], [-5.899, 1.226, 10.725], [-8.495, 0.545, 10.725], [-11.091, -0.136, 10.725], [-12.035, -1.771, 8.812], [-14.63, -2.452, 8.812], [-17.226, -3.134, 8.812], [-4.956, 2.861, 8.812], [-7.551, 2.18, 8.812], [-10.147, 1.499, 8.812], [-12.743, 0.817, 8.812], [-15.338, 0.136, 8.812], [-17.934, -0.545, 8.812], [-10.619, -6.948, 8.812], [-8.259, 4.768, 8.812], [-10.855, 4.087, 8.812], [-3.54, -2.316, 8.812], [-6.135, -2.997, 8.812], [-8.731, -3.678, 8.812], [-11.327, -4.36, 8.812], [-13.923, -5.041, 8.812], [-1.652, 0.954, 8.812], [-4.248, 0.272, 8.812], [-6.843, -0.409, 8.812], [-9.439, -1.09, 8.812], [-10.383, -2.725, 7.0], [-12.979, -3.406, 7.0], [-15.574, -4.087, 7.0], [-3.304, 1.907, 7.0], [-5.899, 1.226, 7.0], [-8.495, 0.545, 7.0], [-11.091, -0.136, 7.0], [-13.687, -0.817, 7.0], [-16.282, -1.499, 7.0], [-18.878, -2.18, 7.0], [-6.607, 3.815, 7.0], [-9.203, 3.134, 7.0], [-11.799, 2.452, 7.0], [-14.394, 1.771, 7.0], [-7.079, -4.632, 7.0], [-9.675, -5.313, 7.0], [-12.271, -5.995, 7.0], [0.0, 0.0, 7.0], [-2.596, -0.681, 7.0], [-5.192, -1.362, 7.0], [-7.787, -2.044, 7.0]]}, "structure_after_dft": {"cell_A": [[-9.911, 5.722, 0.0], [-11.563, -8.583, 0.0], [0.0, 0.0, 27.168]], "symbols": ["Mo", "Se", "Se", "Mo", "Se", "Se", "Mo", "Se", "Se", "Mo", "Se", "Se", "Mo", "Se", "Se", "Mo", "Se", "Se", "Mo", "Se", "Se", "Mo", "Se", "Se", "Mo", "Se", "Se", "Mo", "Se", "Se", "Mo", "Se", "Se", "Mo", "Se", "Se", "Mo", "Se", "Se", "Mo", "Se", "Se", "Mo", "Se", "Se", "Mo", "Se", "Se", "Rh", "Rh", "Rh", "Rh", "Rh", "Rh", "Rh", "Rh", "Rh", "Rh", "Rh", "Rh", "Rh", "Rh", "Rh", "Rh", "Rh", "Rh", "Rh", "Rh", "Rh", "Rh", "Rh", "Rh", "Rh", "Rh", "Rh", "Rh", "Rh", "Rh", "Rh", "Rh", "Rh", "Rh", "Rh", "Rh", "Rh", "Rh", "Rh", "Rh", "Rh", "Rh", "Rh", "Rh", "Rh", "Rh", "Rh", "Rh", "Rh", "Rh", "Rh", "Rh", "Rh", "Rh", "Rh", "Rh", "Rh", "Rh", "Rh", "Rh", "Rh", "Rh", "Rh", "Rh", "Rh", "Rh", "Rh", "Rh", "Rh", "Rh", "Rh", "Rh", "Rh", "Rh", "Rh", "Rh", "Rh", "Rh", "Rh", "Rh", "Rh", "Rh", "Rh", "Rh", "Rh", "Rh", "Rh", "Rh", "Rh", "Rh", "Rh", "Rh", "Rh", "Rh", "Rh", "Rh", "Rh", "Rh", "Rh", "Rh", "Rh", "Rh", "Rh", "Rh", "Rh"], "positions_A": [[-26.533, 1.943, 18.505], [-26.517, 3.873, 20.135], [-26.524, 3.859, 16.841], [-21.583, -0.957, 18.437], [-21.601, 0.956, 20.078], [-21.609, 0.926, 16.723], [-23.25, 1.926, 18.43], [-23.233, 3.827, 20.1], [-23.235, 3.864, 16.742], [-24.861, 4.818, 18.46], [-24.869, 6.739, 20.088], [-24.859, 6.744, 16.776], [-18.272, -0.918, 18.477], [-18.278, 0.997, 20.105], [-18.278, 0.928, 16.734], [-19.941, 1.887, 18.434], [-19.958, 3.8, 20.093], [-19.955, 3.794, 16.786], [-21.599, 4.784, 18.442], [-21.602, 6.687, 20.108], [-21.535, 6.72, 16.74], [-16.63, 1.948, 18.438], [-16.615, 3.839, 20.102], [-16.655, 3.832, 16.748], [-18.29, 4.759, 18.467], [-18.296, 6.665, 20.142], [-18.288, 6.678, 16.849], [-19.936, 7.639, 18.484], [-19.95, 9.559, 20.13], [-19.863, 9.542, 16.79], [-13.292, 1.96, 18.432], [-13.317, 3.86, 20.078], [-13.294, 3.882, 16.715], [-14.979, 4.805, 18.43], [-14.953, 6.687, 20.115], [-15.03, 6.726, 16.792], [-16.635, 7.645, 18.509], [-16.619, 9.559, 20.17], [-16.624, 9.56, 16.873], [-11.652, 4.8, 18.437], [-11.677, 6.7, 20.083], [-11.665, 6.688, 16.69], [-13.329, 7.654, 18.431], [-13.304, 9.546, 20.113], [-13.371, 9.592, 16.788], [-8.357, 4.787, 18.51], [-8.375, 6.718, 20.128], [-8.325, 6.645, 16.784], [-7.093, -4.654, 14.471], [-9.681, -5.297, 14.459], [-12.27, -5.99, 14.483], [-0.019, 0.013, 14.448], [-2.599, -0.683, 14.487], [-5.193, -1.387, 14.458], [-7.786, -2.038, 14.463], [-10.374, -2.716, 14.474], [-12.959, -3.39, 14.462], [-15.569, -4.094, 14.473], [-3.29, 1.902, 14.44], [-5.89, 1.224, 14.474], [-8.48, 0.55, 14.488], [-11.081, -0.113, 14.471], [-13.693, -0.821, 14.462], [-16.28, -1.514, 14.485], [-18.896, -2.186, 14.475], [-6.595, 3.807, 14.498], [-9.21, 3.15, 14.476], [-11.817, 2.45, 14.458], [-14.399, 1.76, 14.473], [-15.338, 0.136, 12.625], [-17.934, -0.545, 12.625], [-10.619, -6.948, 12.625], [-8.259, 4.768, 12.625], [-10.855, 4.087, 12.625], [-3.54, -2.316, 12.625], [-6.135, -2.997, 12.625], [-8.731, -3.678, 12.625], [-11.327, -4.36, 12.625], [-13.923, -5.041, 12.625], [-1.652, 0.954, 12.625], [-4.248, 0.272, 12.625], [-6.843, -0.409, 12.625], [-9.439, -1.09, 12.625], [-12.035, -1.771, 12.625], [-14.63, -2.452, 12.625], [-17.226, -3.134, 12.625], [-4.956, 2.861, 12.625], [-7.551, 2.18, 12.625], [-10.147, 1.499, 12.625], [-12.743, 0.817, 12.625], [-13.687, -0.817, 10.727], [-16.282, -1.499, 10.727], [-18.878, -2.18, 10.727], [-18.17, -4.768, 10.727], [-9.203, 3.134, 10.727], [-11.799, 2.452, 10.727], [-14.394, 1.771, 10.727], [-7.079, -4.632, 10.727], [-9.675, -5.313, 10.727], [-12.271, -5.995, 10.727], [-9.911, 5.722, 10.727], [-2.596, -0.681, 10.727], [-5.192, -1.362, 10.727], [-7.787, -2.044, 10.727], [-10.383, -2.725, 10.727], [-12.979, -3.406, 10.727], [-15.574, -4.087, 10.727], [-14.866, -6.676, 10.727], [-5.899, 1.226, 10.727], [-8.495, 0.545, 10.727], [-11.091, -0.136, 10.727], [-12.035, -1.771, 8.821], [-14.63, -2.452, 8.821], [-17.226, -3.134, 8.821], [-4.956, 2.861, 8.821], [-7.551, 2.18, 8.821], [-10.147, 1.499, 8.821], [-12.743, 0.817, 8.821], [-15.338, 0.136, 8.821], [-17.934, -0.545, 8.821], [-10.619, -6.948, 8.821], [-8.259, 4.768, 8.821], [-10.855, 4.087, 8.821], [-3.54, -2.316, 8.821], [-6.135, -2.997, 8.821], [-8.731, -3.678, 8.821], [-11.327, -4.36, 8.821], [-13.923, -5.041, 8.821], [-1.652, 0.954, 8.821], [-4.248, 0.272, 8.821], [-6.843, -0.409, 8.821], [-9.439, -1.09, 8.821], [-10.383, -2.725, 7.01], [-12.979, -3.406, 7.01], [-15.574, -4.087, 7.01], [-3.304, 1.907, 7.01], [-5.899, 1.226, 7.01], [-8.495, 0.545, 7.01], [-11.091, -0.136, 7.01], [-13.687, -0.817, 7.01], [-16.282, -1.499, 7.01], [-18.878, -2.18, 7.01], [-6.607, 3.815, 7.01], [-9.203, 3.134, 7.01], [-11.799, 2.452, 7.01], [-14.394, 1.771, 7.01], [-7.079, -4.632, 7.01], [-9.675, -5.313, 7.01], [-12.271, -5.995, 7.01], [0.0, 0.0, 7.01], [-2.596, -0.681, 7.01], [-5.192, -1.362, 7.01], [-7.787, -2.044, 7.01]]}}, {"contact_thickness": "6 planes", "contact_strains": [0.0072, -0.0031], "area_A2": 151.23, "weight": 0.5, "values": {"electron_barrier_eV": 0.888, "hole_barrier_eV": 0.918, "work_function_of_slab_underside_eV": 5.191, "vacuum_level_change_on_adding_sheet_eV": -0.555, "rigid_work_of_separation_J_per_m2": 1.501, "spacing_between_outer_planes_A": 2.302}, "largest_force_eV_per_A": 0.01, "structure_from_learned_potential": {"cell_A": [[-9.911, 5.722, 0.0], [-11.563, -8.583, 0.0], [0.0, 0.0, 29.068]], "symbols": ["Mo", "Se", "Se", "Mo", "Se", "Se", "Mo", "Se", "Se", "Mo", "Se", "Se", "Mo", "Se", "Se", "Mo", "Se", "Se", "Mo", "Se", "Se", "Mo", "Se", "Se", "Mo", "Se", "Se", "Mo", "Se", "Se", "Mo", "Se", "Se", "Mo", "Se", "Se", "Mo", "Se", "Se", "Mo", "Se", "Se", "Mo", "Se", "Se", "Mo", "Se", "Se", "Rh", "Rh", "Rh", "Rh", "Rh", "Rh", "Rh", "Rh", "Rh", "Rh", "Rh", "Rh", "Rh", "Rh", "Rh", "Rh", "Rh", "Rh", "Rh", "Rh", "Rh", "Rh", "Rh", "Rh", "Rh", "Rh", "Rh", "Rh", "Rh", "Rh", "Rh", "Rh", "Rh", "Rh", "Rh", "Rh", "Rh", "Rh", "Rh", "Rh", "Rh", "Rh", "Rh", "Rh", "Rh", "Rh", "Rh", "Rh", "Rh", "Rh", "Rh", "Rh", "Rh", "Rh", "Rh", "Rh", "Rh", "Rh", "Rh", "Rh", "Rh", "Rh", "Rh", "Rh", "Rh", "Rh", "Rh", "Rh", "Rh", "Rh", "Rh", "Rh", "Rh", "Rh", "Rh", "Rh", "Rh", "Rh", "Rh", "Rh", "Rh", "Rh", "Rh", "Rh", "Rh", "Rh", "Rh", "Rh", "Rh", "Rh", "Rh", "Rh", "Rh", "Rh", "Rh", "Rh", "Rh", "Rh", "Rh", "Rh", "Rh", "Rh", "Rh", "Rh", "Rh", "Rh", "Rh", "Rh", "Rh", "Rh", "Rh", "Rh", "Rh", "Rh", "Rh", "Rh", "Rh", "Rh", "Rh", "Rh", "Rh", "Rh", "Rh", "Rh", "Rh", "Rh"], "positions_A": [[-26.733, 1.589, 20.374], [-26.736, 3.507, 22.006], [-26.732, 3.511, 18.699], [-21.799, -1.322, 20.342], [-21.815, 0.585, 22.002], [-21.818, 0.581, 18.694], [-23.46, 1.57, 20.348], [-23.458, 3.47, 22.016], [-23.404, 3.515, 18.65], [-25.075, 4.447, 20.344], [-25.095, 6.357, 21.979], [-25.089, 6.371, 18.64], [-18.5, -1.284, 20.35], [-18.484, 0.612, 22.01], [-18.529, 0.592, 18.661], [-20.152, 1.542, 20.37], [-20.157, 3.447, 22.044], [-20.15, 3.454, 18.754], [-21.799, 4.422, 20.379], [-21.817, 6.339, 22.027], [-21.737, 6.332, 18.688], [-16.853, 1.581, 20.336], [-16.823, 3.464, 22.018], [-16.89, 3.492, 18.692], [-18.498, 4.419, 20.404], [-18.488, 6.332, 22.068], [-18.485, 6.333, 18.781], [-20.138, 7.286, 20.4], [-20.158, 9.214, 22.028], [-20.108, 9.152, 18.689], [-13.525, 1.575, 20.33], [-13.542, 3.479, 21.972], [-13.544, 3.483, 18.612], [-15.204, 4.439, 20.335], [-15.17, 6.326, 22.02], [-15.228, 6.372, 18.693], [-16.835, 7.299, 20.406], [-16.824, 9.221, 22.048], [-16.825, 9.214, 18.758], [-11.884, 4.418, 20.33], [-11.9, 6.323, 21.978], [-11.909, 6.314, 18.638], [-13.555, 7.296, 20.336], [-13.529, 9.191, 22.012], [-13.54, 9.242, 18.664], [-8.577, 4.435, 20.382], [-8.583, 6.349, 22.017], [-8.589, 6.279, 18.651], [-7.084, -4.64, 16.378], [-9.676, -5.311, 16.376], [-12.268, -5.987, 16.379], [-0.001, 0.008, 16.374], [-2.593, -0.681, 16.392], [-5.194, -1.364, 16.368], [-7.788, -2.048, 16.378], [-10.382, -2.722, 16.383], [-12.979, -3.402, 16.381], [-15.578, -4.09, 16.377], [-3.3, 1.912, 16.376], [-5.898, 1.227, 16.378], [-8.495, 0.543, 16.389], [-11.1, -0.132, 16.383], [-13.696, -0.825, 16.377], [-16.29, -1.508, 16.38], [-18.885, -2.183, 16.383], [-6.61, 3.811, 16.385], [-9.213, 3.138, 16.384], [-11.802, 2.452, 16.361], [-14.396, 1.764, 16.39], [-15.338, 0.136, 14.531], [-17.934, -0.545, 14.531], [-10.619, -6.948, 14.531], [-8.259, 4.768, 14.531], [-10.855, 4.087, 14.531], [-3.54, -2.316, 14.531], [-6.135, -2.997, 14.531], [-8.731, -3.678, 14.531], [-11.327, -4.36, 14.531], [-13.923, -5.041, 14.531], [-1.652, 0.954, 14.531], [-4.248, 0.272, 14.531], [-6.843, -0.409, 14.531], [-9.439, -1.09, 14.531], [-12.035, -1.771, 14.531], [-14.63, -2.452, 14.531], [-17.226, -3.134, 14.531], [-4.956, 2.861, 14.531], [-7.551, 2.18, 14.531], [-10.147, 1.499, 14.531], [-12.743, 0.817, 14.531], [-13.687, -0.817, 12.631], [-16.282, -1.499, 12.631], [-18.878, -2.18, 12.631], [-18.17, -4.768, 12.631], [-9.203, 3.134, 12.631], [-11.799, 2.452, 12.631], [-14.394, 1.771, 12.631], [-7.079, -4.632, 12.631], [-9.675, -5.313, 12.631], [-12.271, -5.995, 12.631], [-9.911, 5.722, 12.631], [-2.596, -0.681, 12.631], [-5.192, -1.362, 12.631], [-7.787, -2.044, 12.631], [-10.383, -2.725, 12.631], [-12.979, -3.406, 12.631], [-15.574, -4.087, 12.631], [-14.866, -6.676, 12.631], [-5.899, 1.226, 12.631], [-8.495, 0.545, 12.631], [-11.091, -0.136, 12.631], [-12.035, -1.771, 10.716], [-14.63, -2.452, 10.716], [-17.226, -3.134, 10.716], [-4.956, 2.861, 10.716], [-7.551, 2.18, 10.716], [-10.147, 1.499, 10.716], [-12.743, 0.817, 10.716], [-15.338, 0.136, 10.716], [-17.934, -0.545, 10.716], [-10.619, -6.948, 10.716], [-8.259, 4.768, 10.716], [-10.855, 4.087, 10.716], [-3.54, -2.316, 10.716], [-6.135, -2.997, 10.716], [-8.731, -3.678, 10.716], [-11.327, -4.36, 10.716], [-13.923, -5.041, 10.716], [-1.652, 0.954, 10.716], [-4.248, 0.272, 10.716], [-6.843, -0.409, 10.716], [-9.439, -1.09, 10.716], [-10.383, -2.725, 8.813], [-12.979, -3.406, 8.813], [-15.574, -4.087, 8.813], [-3.304, 1.907, 8.813], [-5.899, 1.226, 8.813], [-8.495, 0.545, 8.813], [-11.091, -0.136, 8.813], [-13.687, -0.817, 8.813], [-16.282, -1.499, 8.813], [-18.878, -2.18, 8.813], [-6.607, 3.815, 8.813], [-9.203, 3.134, 8.813], [-11.799, 2.452, 8.813], [-14.394, 1.771, 8.813], [-7.079, -4.632, 8.813], [-9.675, -5.313, 8.813], [-12.271, -5.995, 8.813], [0.0, 0.0, 8.813], [-2.596, -0.681, 8.813], [-5.192, -1.362, 8.813], [-7.787, -2.044, 8.813], [-8.731, -3.678, 7.0], [-11.327, -4.36, 7.0], [-13.923, -5.041, 7.0], [-1.652, 0.954, 7.0], [-4.248, 0.272, 7.0], [-6.843, -0.409, 7.0], [-9.439, -1.09, 7.0], [-12.035, -1.771, 7.0], [-14.63, -2.452, 7.0], [-17.226, -3.134, 7.0], [-16.518, -5.722, 7.0], [-7.551, 2.18, 7.0], [-10.147, 1.499, 7.0], [-12.743, 0.817, 7.0], [-15.338, 0.136, 7.0], [-17.934, -0.545, 7.0], [-10.619, -6.948, 7.0], [-8.259, 4.768, 7.0], [-10.855, 4.087, 7.0], [-3.54, -2.316, 7.0], [-6.135, -2.997, 7.0]]}, "structure_after_dft": {"cell_A": [[-9.911, 5.722, 0.0], [-11.563, -8.583, 0.0], [0.0, 0.0, 29.068]], "symbols": ["Mo", "Se", "Se", "Mo", "Se", "Se", "Mo", "Se", "Se", "Mo", "Se", "Se", "Mo", "Se", "Se", "Mo", "Se", "Se", "Mo", "Se", "Se", "Mo", "Se", "Se", "Mo", "Se", "Se", "Mo", "Se", "Se", "Mo", "Se", "Se", "Mo", "Se", "Se", "Mo", "Se", "Se", "Mo", "Se", "Se", "Mo", "Se", "Se", "Mo", "Se", "Se", "Rh", "Rh", "Rh", "Rh", "Rh", "Rh", "Rh", "Rh", "Rh", "Rh", "Rh", "Rh", "Rh", "Rh", "Rh", "Rh", "Rh", "Rh", "Rh", "Rh", "Rh", "Rh", "Rh", "Rh", "Rh", "Rh", "Rh", "Rh", "Rh", "Rh", "Rh", "Rh", "Rh", "Rh", "Rh", "Rh", "Rh", "Rh", "Rh", "Rh", "Rh", "Rh", "Rh", "Rh", "Rh", "Rh", "Rh", "Rh", "Rh", "Rh", "Rh", "Rh", "Rh", "Rh", "Rh", "Rh", "Rh", "Rh", "Rh", "Rh", "Rh", "Rh", "Rh", "Rh", "Rh", "Rh", "Rh", "Rh", "Rh", "Rh", "Rh", "Rh", "Rh", "Rh", "Rh", "Rh", "Rh", "Rh", "Rh", "Rh", "Rh", "Rh", "Rh", "Rh", "Rh", "Rh", "Rh", "Rh", "Rh", "Rh", "Rh", "Rh", "Rh", "Rh", "Rh", "Rh", "Rh", "Rh", "Rh", "Rh", "Rh", "Rh", "Rh", "Rh", "Rh", "Rh", "Rh", "Rh", "Rh", "Rh", "Rh", "Rh", "Rh", "Rh", "Rh", "Rh", "Rh", "Rh", "Rh", "Rh", "Rh", "Rh", "Rh", "Rh", "Rh", "Rh"], "positions_A": [[-26.726, 1.596, 20.36], [-26.731, 3.52, 21.987], [-26.726, 3.52, 18.678], [-21.804, -1.331, 20.327], [-21.819, 0.582, 21.984], [-21.819, 0.575, 18.672], [-23.462, 1.565, 20.334], [-23.463, 3.468, 21.999], [-23.404, 3.502, 18.629], [-25.066, 4.462, 20.328], [-25.089, 6.365, 21.973], [-25.072, 6.386, 18.615], [-18.492, -1.272, 20.336], [-18.479, 0.621, 21.996], [-18.514, 0.607, 18.638], [-20.152, 1.538, 20.356], [-20.161, 3.444, 22.03], [-20.152, 3.458, 18.736], [-21.801, 4.421, 20.371], [-21.815, 6.338, 22.02], [-21.728, 6.329, 18.676], [-16.842, 1.587, 20.326], [-16.817, 3.469, 22.009], [-16.89, 3.504, 18.683], [-18.498, 4.422, 20.399], [-18.487, 6.336, 22.063], [-18.489, 6.338, 18.766], [-20.133, 7.288, 20.401], [-20.152, 9.219, 22.021], [-20.096, 9.152, 18.679], [-13.515, 1.584, 20.328], [-13.539, 3.482, 21.977], [-13.528, 3.479, 18.582], [-15.192, 4.436, 20.326], [-15.166, 6.326, 22.01], [-15.236, 6.372, 18.685], [-16.835, 7.304, 20.402], [-16.819, 9.233, 22.034], [-16.826, 9.219, 18.741], [-11.883, 4.412, 20.329], [-11.899, 6.322, 21.973], [-11.908, 6.296, 18.61], [-13.549, 7.29, 20.326], [-13.53, 9.19, 21.997], [-13.542, 9.227, 18.642], [-8.572, 4.443, 20.375], [-8.58, 6.361, 22.001], [-8.576, 6.29, 18.632], [-7.083, -4.654, 16.358], [-9.673, -5.308, 16.357], [-12.265, -5.988, 16.368], [-0.005, 0.015, 16.354], [-2.595, -0.679, 16.379], [-5.18, -1.37, 16.34], [-7.779, -2.046, 16.365], [-10.372, -2.721, 16.378], [-12.971, -3.385, 16.366], [-15.577, -4.091, 16.357], [-3.286, 1.92, 16.356], [-5.892, 1.22, 16.366], [-8.484, 0.539, 16.387], [-11.099, -0.119, 16.369], [-13.701, -0.821, 16.354], [-16.285, -1.507, 16.368], [-18.893, -2.196, 16.366], [-6.604, 3.804, 16.379], [-9.222, 3.134, 16.369], [-11.815, 2.461, 16.345], [-14.396, 1.769, 16.377], [-15.338, 0.136, 14.514], [-17.934, -0.545, 14.514], [-10.619, -6.948, 14.514], [-8.259, 4.768, 14.514], [-10.855, 4.087, 14.514], [-3.54, -2.316, 14.514], [-6.135, -2.997, 14.514], [-8.731, -3.678, 14.514], [-11.327, -4.36, 14.514], [-13.923, -5.041, 14.514], [-1.652, 0.954, 14.514], [-4.248, 0.272, 14.514], [-6.843, -0.409, 14.514], [-9.439, -1.09, 14.514], [-12.035, -1.771, 14.514], [-14.63, -2.452, 14.514], [-17.226, -3.134, 14.514], [-4.956, 2.861, 14.514], [-7.551, 2.18, 14.514], [-10.147, 1.499, 14.514], [-12.743, 0.817, 14.514], [-13.687, -0.817, 12.636], [-16.282, -1.499, 12.636], [-18.878, -2.18, 12.636], [-18.17, -4.768, 12.636], [-9.203, 3.134, 12.636], [-11.799, 2.452, 12.636], [-14.394, 1.771, 12.636], [-7.079, -4.632, 12.636], [-9.675, -5.313, 12.636], [-12.271, -5.995, 12.636], [-9.911, 5.722, 12.636], [-2.596, -0.681, 12.636], [-5.192, -1.362, 12.636], [-7.787, -2.044, 12.636], [-10.383, -2.725, 12.636], [-12.979, -3.406, 12.636], [-15.574, -4.087, 12.636], [-14.866, -6.676, 12.636], [-5.899, 1.226, 12.636], [-8.495, 0.545, 12.636], [-11.091, -0.136, 12.636], [-12.035, -1.771, 10.726], [-14.63, -2.452, 10.726], [-17.226, -3.134, 10.726], [-4.956, 2.861, 10.726], [-7.551, 2.18, 10.726], [-10.147, 1.499, 10.726], [-12.743, 0.817, 10.726], [-15.338, 0.136, 10.726], [-17.934, -0.545, 10.726], [-10.619, -6.948, 10.726], [-8.259, 4.768, 10.726], [-10.855, 4.087, 10.726], [-3.54, -2.316, 10.726], [-6.135, -2.997, 10.726], [-8.731, -3.678, 10.726], [-11.327, -4.36, 10.726], [-13.923, -5.041, 10.726], [-1.652, 0.954, 10.726], [-4.248, 0.272, 10.726], [-6.843, -0.409, 10.726], [-9.439, -1.09, 10.726], [-10.383, -2.725, 8.834], [-12.979, -3.406, 8.834], [-15.574, -4.087, 8.834], [-3.304, 1.907, 8.834], [-5.899, 1.226, 8.834], [-8.495, 0.545, 8.834], [-11.091, -0.136, 8.834], [-13.687, -0.817, 8.834], [-16.282, -1.499, 8.834], [-18.878, -2.18, 8.834], [-6.607, 3.815, 8.834], [-9.203, 3.134, 8.834], [-11.799, 2.452, 8.834], [-14.394, 1.771, 8.834], [-7.079, -4.632, 8.834], [-9.675, -5.313, 8.834], [-12.271, -5.995, 8.834], [0.0, 0.0, 8.834], [-2.596, -0.681, 8.834], [-5.192, -1.362, 8.834], [-7.787, -2.044, 8.834], [-8.731, -3.678, 7.024], [-11.327, -4.36, 7.024], [-13.923, -5.041, 7.024], [-1.652, 0.954, 7.024], [-4.248, 0.272, 7.024], [-6.843, -0.409, 7.024], [-9.439, -1.09, 7.024], [-12.035, -1.771, 7.024], [-14.63, -2.452, 7.024], [-17.226, -3.134, 7.024], [-16.518, -5.722, 7.024], [-7.551, 2.18, 7.024], [-10.147, 1.499, 7.024], [-12.743, 0.817, 7.024], [-15.338, 0.136, 7.024], [-17.934, -0.545, 7.024], [-10.619, -6.948, 7.024], [-8.259, 4.768, 7.024], [-10.855, 4.087, 7.024], [-3.54, -2.316, 7.024], [-6.135, -2.997, 7.024]]}}], "notes_on_the_results": {"notes": ["the sheet is chemically bound, by over 1 J/m², so mixed states may lie in its gap, and the barriers only say where the free sheet's edges would lie"]}, "run_times": ["starting structure from the learned potential PET-MAD, 2 runs (153 to 174 atoms): 87 to 90 s each on 16 vCPUs (AMD EPYC).", "r²SCAN+rVV10 relaxation in our DFT code, 2 runs (153 to 174 atoms): 956 to 1,478 s each on 60 vCPUs (Intel Xeon).", "r²SCAN+rVV10 single point in our DFT code, 2 runs (153 to 174 atoms): 319 to 415 s each on 60 vCPUs (AMD EPYC).", "r²SCAN+rVV10 single points on the whole and its two parts in our DFT code, 2 runs (153 to 174 atoms): 272 to 746 s each on 60 vCPUs (AMD EPYC)."]}